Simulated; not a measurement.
{"formula": "TbPSe4", "space_group": "P-1", "property": "band gap", "method": {"name": "HSE06, without phonons or spin–orbit coupling", "program": "our DFT code", "known_error": "In our tests on six semiconductors with 4f electrons in the core, HSE06's gap was narrower than the measured one, mostly an edge of absorption, by 0.35 eV on average and by up to 0.6."}, "notes": ["HSE06's band edges were sought on its k-mesh, at points where the ground state's bands lie at or near their edges, and where its own levels pointed to a narrower gap. So a place that symmetry doesn't fix is usually taken from those bands, and is only rough.", "Real 4f levels can lie within the gap, and absorb light below it.", "Coordinates of k are in the reciprocal axes of the conventional cell.", "The remaining notes are on the crystal's structure and ground state.", "Tb is calculated as trivalent, with its 4f electrons held in the core, so their moment and levels are left out. Its PAW file is pslibrary's, regenerated with an added f projector that was set by agreement with VASP."], "structure": {"cell": {"a": 6.665, "b": 6.851, "c": 7.159, "alpha": 85.84, "beta": 87.77, "gamma": 83.54}, "sites": [["Tb", "2i", 0.2069, 0.2084, 0.0643], ["P", "2i", 0.3044, 0.7619, 0.7959], ["Se", "2i", 0.0862, 0.027, 0.7348], ["Se", "2i", 0.1117, 0.5235, 0.7583], ["Se", "2i", 0.3836, 0.7683, 0.0953], ["Se", "2i", 0.4291, 0.2575, 0.3865]], "relaxed_in": "r²SCAN+rVV10", "starting_structure": "a calculated one from the Open Quantum Materials Database"}, "values": {"band_gap_eV": 1.98, "gap_type": "indirect", "valence_top_at": "near k = (−0.39, 0.02, 0.15)", "conduction_bottom_at": "near k = (0.08, 0.02, 0.28)", "least_direct_gap_eV": 2.04, "least_direct_gap_at": "near k = (0.1, 0.01, 0.39)"}, "ground_state": {"method": "r²SCAN+rVV10", "program": "our DFT code", "energy_above_hull_meV_per_atom": 0, "band_gap_eV": 1.45, "magnetic_order_without_4f_moments": "none"}, "run_times": {"this_property": ["Our DFT code, HSE06 single point with band energies (12 atoms, 48 k-points, bands at 8 k-points): 3.5 min on 32 vCPUs (AMD EPYC)."]}}